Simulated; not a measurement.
{"formula": "Rb2Pb2PaS6", "space_group": "C2/m", "property": "optical response and colour of a metal", "method": {"name": "r²SCAN+rVV10", "program": "dft", "known_error": "In our tests on 21 metals, its reflectance near 633 nm missed the measured one by 4 percentage points in the median, but by 19 to 28 in copper, TiN and AuAl₂, and in an earlier test by 38 in VN."}, "notes": ["The spectrum is that of independent particles, without local fields or spin–orbit coupling. The free electrons' damping isn't calculated, but taken as 0.1 eV. The transitions between bands are smeared by 0.1 eV, and their lifetimes, which would smooth peaks and dips, are left out.", "A reflectance is a flat surface's at normal incidence, and the colour is that of its mirror reflection in daylight. They and ε are means over polarisations. The film is free-standing and has that mean ε, and the sunlight is AM1.5G. The sphere is far smaller than the wavelength, and a value for a range is a mean over photon energy.", "Correlation, which makes the electrons of a narrow f band heavier, is left out, so the real plasma energies are probably lower. r²SCAN+rVV10 misplaces the f levels of Pa, so the transitions from or to them are unreliable.", "The lowest plasmon is taken as the first energy at which ε₁ rises through zero with an ε₂ under 2, or under 5 if that zero is sharp. The strongest peak of energy loss can lie far higher.", "The remaining notes are on the crystal's structure and ground state.", "Few compounds of Pa have been made, so a missing competing phase is likelier than usual."], "values": {"unscreened_plasma_energy_of_free_electrons_eV": 1.8, "least_unscreened_plasma_energy_over_polarisations_eV": 0.21, "polarisation_of_plasmon_and_onset": "in the direction in which the crystal conducts best", "lowest_plasmon_eV": 0.89, "interband_onset_eV": null, "width_of_clear_window_above_plasmon_eV": 0.0, "reflectance_percent": {"450 nm": 24, "550 nm": 20, "633 nm": 17, "650 nm": 16}, "permittivity_at_633_nm": {"ε1": 5.8, "ε2": 0.27}, "interband_ε2": {"0.5 eV": 4.7, "0.75 eV": 0.9, "1 eV": 1.8, "1.25 eV": 1.6, "1.5 eV": 0.94, "2 eV": 0.34, "3 eV": 4.1, "5 eV": 11}, "colour_CIELAB": {"L*": 52, "a*": -1, "b*": -7, "C*": 7}, "sunlight_absorbed_by_an_opaque_piece_percent": 79, "daylight_through_a_10_nm_film_percent": 82, "width_of_hyperbolic_range_eV": 0.52, "absorption_of_a_small_sphere_in_water_um2_per_um3": {"400 to 700 nm": 4.3, "700 to 1350 nm": 4.7}, "mean_interband_ε2_from_800_to_2500_nm": 1.5}, "structure": {"cell": {"a": 7.173, "b": 12.143, "c": 8.131, "beta": 107.76}, "sites": [["Rb", "4g", 0, 0.1766, 0], ["Pb", "4h", 0, 0.3333, 0.5], ["Pa", "2c", 0, 0, 0.5], ["S", "4i", 0.2345, 0, 0.3035], ["S", "8j", 0.223, 0.155, 0.6964]], "relaxed_in": "r²SCAN+rVV10", "starting_structure": "a calculated one from the Alexandria database"}, "ground_state": {"method": "r²SCAN+rVV10", "program": "dft", "energy_above_hull_meV_per_atom": 74, "magnetic_order": "none"}, "notes_on_the_results": {"notes": ["The free electrons' plasma energy is 1.80 eV (2.4 along b, 2.0 along a and 0.2 perpendicular to the ab plane). The plasmon is given for light polarised in the direction in which the crystal conducts best. With the transitions between bands, the lowest plasmon lies at 0.89 eV, where that polarisation's ε₁ rises through zero and ε₂, with the free electrons' part, is 2.1. With such a loss a zero counts only if its width is under a fifth of its energy, and this one's width is 0.17 eV, which depends on the assumed damping.", "Up to 8 eV, the mean ε₂ of the transitions between bands has local peaks of 2.0 at 1.1 eV, 4.4 at 3.1 eV, 12 at 5.1 eV and 9.3 at 6.2 eV. For light polarised in the direction in which the crystal conducts best, the ε₂ of the transitions between bands is already over 1 at 0.3 eV, the lowest energy that is looked at, so no onset is given. But it falls under 1 higher up. Counting only energies below 5 eV, it stays there longest from 1.36 eV, and that stretch ends at 2.18 eV. It is over 1 at the plasmon, so no clear window, in which it would stay under 1, opens there.", "Between 0.5 and 5 eV, a small sphere of it in water absorbs with its most prominent peak at 0.78 eV, where its cross-section for each volume is 22 μm² per μm³ and ε is −3.4 + 2.0i for the polarisation that absorbs most. The sphere's plasmon needs ε₁ near −3.5 and a small ε₂.", "From 0.3 eV, the lowest energy that is looked at, to 0.82 eV the crystal is hyperbolic: ε₁ is negative for one polarisation and positive for another, and in both larger in size than ε₂. The loss matters least at 0.64 eV, where ε is −9.7 + 3.8i along b and 5.9 + 0.04i perpendicular to the ab plane. Its upper end is set by the negative ε₁, and just beyond it ε is −1.6 + 1.9i along b.", "The remaining notes are on the crystal's structure and ground state.", "The ground state's Fermi level lies about 0.3 eV below a gap of about 1.5 eV, with 1 hole between them for every 11 atoms."]}, "run_times": {"this_property": ["r²SCAN+rVV10 single point with independent-particle optics (11 atoms, 180 k-points, 151 bands, k·p interpolation between the k-points): 68 s on 16 vCPUs (Intel Xeon)."]}}